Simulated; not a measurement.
{"material": "ScNi₂ on Ge(001)", "family": "metallic compounds on silicon and germanium", "design": {"semiconductor": "Ge", "face": "(001)", "contact": "ScNi2"}, "name": "ScNi₂ on Ge(001)", "semiconductor": "Ge", "semiconductor_face": "(001)", "contact": "ScNi2", "contact_structure": "relaxed from COD 1522484", "contact_space_group": "Fd-3m", "spin": "none, so any magnetic order is left out", "terminating_element": null, "segregated_element": null, "method": "Periodic cells of alternating semiconductor and contact, each with two interfaces and its own orientation of the contact, which takes the strain. The learned potential PET-MAD chose each cell's endings and arrangement. Our DFT code then relaxed all but the semiconductor's middle in r²SCAN (PAW, 480 eV). A barrier joins r²SCAN's Fermi level to the bulk's HSE06 band edges through the electrostatic potential in that middle, with spin–orbit coupling in the valence edge. It and the interface energy are means of the cell's two interfaces. The interface energy is against the bulk semiconductor and the strained contact, whose strain energy is the learned potential's, at the chemical potentials given, which are in the middle of any range that is left free, and against the pure element for any added atoms. That with no reservoir has each cell at the potentials that favour it least, of those that the two crystals allow. A relaxation has settled once its forces are under 0.12 eV/Å and the next step promises under 0.03 eV, or once they are under 0.35 eV/Å and two steps have gained under 0.03 eV.", "check_against_measurements": {"summary": "This method failed its comparison with measurements on such contacts. Against published barriers of 12 compound contacts on Si and Ge, half of them sputtered nitrides and most with one reading, it was 0.30 eV off (root mean square). The difference between two contacts was 0.36 eV off, which is worse than the 0.26 eV of predicting none, and had the right sign in only 7 of 18 pairs that differ by 0.2 eV or more. Three of the nitrides, including the worst miss, had an amorphous layer at the interface, which the calculation lacks, but it fails without them too. SiGe and interface energies are unchecked. So these values are this method's, and aren't known to be a real contact's.", "properties": {}}, "known_limit": "In the comparison with measurements, six of the seven contacts on Ge whose electron barriers were calculated under 0.35 eV measure 0.49 to 0.60 eV. So a low calculated electron barrier on Ge, or a high one for holes, is probably not a real contact's.", "notes": ["every interface is clean and at 0 K; the search lets the outer 3 to 4 Å of each crystal mix, which for a reactive metal can take up most or all of the contact, as that may be only 11 Å thick", "the search is short and can miss the lowest arrangement, and the barriers have no image lowering or band bending", "the k-mesh is shifted to leave out the zone's centre, so states at a band's very edge aren't sampled; a negative barrier means that the Fermi level lies in the band, and its size is rough", "VASP supplied the band edges' small steps from the k-mesh to the true extrema, and the spin–orbit shift"], "caution": "Some of these results are doubtful; see the notes after them.", "electron_barrier_eV": 0.28, "hole_barrier_eV": 0.37, "hse06_band_gap_eV": 0.65, "interface_energy_J_per_m2": 0.06, "interface_energy_with_no_reservoir_J_per_m2": 0.27, "values_are": "means over the cells", "cells_without_a_result": 0, "barrier_standard_error_eV": 0.1, "barrier_standard_error_is": "from the 0.14 eV by which such a contact's cells usually scatter", "chemical_potentials_against_the_elements_eV": {"Ge": 0.0, "Sc": -0.75, "Ni": -0.38}, "cells": [{"contact_face": "(111)", "contact_strains_percent": [-0.5, -4.3], "area_angstrom2": 96.6, "formula": "Ge101Ni65Sc34", "electron_barrier_eV": 0.25, "hole_barrier_eV": 0.4, "interface_energy_J_per_m2": 0.06, "k_mesh": [4, 2, 1], "largest_force_eV_per_angstrom": 0.087, "relaxation_settled": true, "thickest_mixed_layer_angstrom": 2.8, "contact_atoms": 99, "contact_atoms_over_3.6_angstrom_from_the_semiconductors": 45, "structure_from_the_learned_potential": {"lattice_angstrom": [[-8.027, 0.0, 0.0], [-4.013, -12.04, 0.0], [-1.763, 2.433, 36.751]], "species": ["Ni", "Ni", "Ni", "Ni", "Ni", "Ni", "Ni", "Ni", "Ni", "Ni", "Ni", "Ni", "Ni", "Ni", "Ni", "Sc", "Sc", "Sc", "Sc", "Sc", "Ge", "Ge", "Ge", "Ge", "Ge", "Ni", "Ni", "Ni", "Ni", "Ni", "Ge", "Ge", "Ge", "Ge", "Ge", "Ge", "Sc", "Sc", "Ge", "Ge", "Ge", "Ge", "Ge", "Ge", "Ge", "Ge", "Ge", "Ge", "Ge", "Ge", "Ge", "Ge", "Ge", "Ge", "Ge", "Ge", "Ge", "Ge", "Ge", "Ge", "Ge", "Ge", "Ge", "Ge", "Ge", "Ge", "Ge", "Ge", "Ge", "Ge", "Ge", "Ge", "Ge", "Ge", "Ge", "Ge", "Ge", "Ge", "Ge", "Ge", "Ge", "Ge", "Ge", "Ge", "Ge", "Ge", "Ge", "Ge", "Ge", "Ge", "Ge", "Ge", "Ge", "Ge", "Ge", "Ge", "Ge", "Ge", "Ge", "Ge", "Ge", "Ge", "Ge", "Ge", "Ge", "Ge", "Ge", "Ge", "Ge", "Ge", "Ge", "Ge", "Ge", "Ge", "Ge", "Ge", "Ge", "Sc", "Ge", "Sc", "Ge", "Ge", "Ge", "Ge", "Ge", "Ni", "Ni", "Ge", "Ni", "Ni", "Ni", "Ge", "Ge", "Ge", "Ge", "Sc", "Sc", "Sc", "Sc", "Sc", "Ni", "Ni", "Ni", "Ni", "Ni", "Ni", "Ni", "Ni", "Ni", "Ni", "Ni", "Ni", "Ni", "Ni", "Ni", "Sc", "Sc", "Sc", "Sc", "Sc", "Ni", "Ni", "Ni", "Ni", "Ni", "Sc", "Sc", "Sc", "Sc", "Sc", "Ni", "Ni", "Ni", "Ni", "Ni", "Ni", "Ni", "Ni", "Ni", "Ni", "Ni", "Ni", "Ni", "Ni", "Ni", "Sc", "Sc", "Sc", "Sc", "Sc", "Ni", "Ni", "Ni", "Ni", "Ni", "Sc", "Sc", "Sc", "Sc", "Sc"], "cartesian_positions_angstrom": [[-4.999, -6.023, -14.576], [-4.925, -1.193, -14.57], [-6.959, -4.842, -14.564], [-2.88, 0.02, -14.554], [-2.94, -7.263, -14.552], [-8.982, -3.6, -14.51], [-2.905, -2.438, -14.516], [-8.984, -8.432, -14.47], [-6.992, -7.201, -14.46], [-4.929, -10.829, -14.454], [-6.909, -2.382, -14.481], [-6.949, -9.637, -14.439], [-10.944, -9.623, -14.438], [-2.981, -4.801, -14.489], [-6.886, 0.004, -14.4], [-9.273, -5.762, -12.897], [-8.782, -10.742, -12.821], [-0.662, -1.144, -12.735], [-4.726, -3.727, -12.699], [-5.301, -8.717, -12.628], [-3.499, -1.218, -12.616], [-7.506, -3.66, -12.59], [-3.902, -6.468, -12.57], [-11.532, -10.76, -12.373], [-7.896, -8.053, -12.355], [-6.393, -5.955, -12.345], [-6.191, -11.104, -12.343], [-5.981, -1.276, -12.328], [-10.381, -8.481, -12.212], [-2.014, -3.215, -12.1], [-3.07, -4.775, -10.612], [-9.704, -6.938, -10.492], [-6.714, -9.985, -10.336], [-6.691, -1.868, -10.175], [-9.626, -10.028, -10.188], [-5.513, -5.922, -10.162], [-4.053, -0.43, -10.14], [-8.137, -4.634, -10.145], [-1.403, -1.971, -10.026], [-5.974, -8.029, -8.799], [-5.965, -3.872, -8.638], [-5.942, -11.87, -8.599], [-10.181, -11.979, -8.545], [-9.906, -8.234, -8.486], [-2.066, -3.81, -8.424], [-4.017, -8.087, -7.246], [-7.878, -8.012, -7.151], [-4.028, -0.021, -7.14], [-7.981, -4.059, -7.099], [-4.056, -11.962, -7.036], [-4.067, -3.928, -7.043], [-8.013, -6.048, -5.672], [-8.028, -2.009, -5.705], [-4.02, -6.058, -5.753], [-4.026, -1.953, -5.637], [-8.005, -10.024, -5.718], [-4.018, -9.961, -5.653], [-6.02, -10.033, -4.257], [-6.02, -6.02, -4.257], [-10.033, -10.033, -4.257], [-2.007, -6.02, -4.257], [-2.007, -2.007, -4.257], [-6.02, -2.007, -4.257], [-6.02, -8.027, -2.838], [-6.02, -4.013, -2.838], [-10.033, -8.027, -2.838], [-2.007, -4.013, -2.838], [-2.007, 0.0, -2.838], [-6.02, 0.0, -2.838], [-4.013, -12.04, -1.419], [-4.013, -8.027, -1.419], [-8.027, -12.04, -1.419], [-8.027, -8.027, -1.419], [-8.027, -4.013, -1.419], [-4.013, -4.013, -1.419], [-4.013, -10.033, 0.0], [-4.013, -6.02, 0.0], [-8.027, -10.033, 0.0], [-8.027, -6.02, 0.0], [-8.027, -2.007, 0.0], [-4.013, -2.007, 0.0], [-6.02, -2.007, 1.419], [-10.033, -10.033, 1.419], [-2.007, -2.007, 1.419], [-6.02, -10.033, 1.419], [-6.02, -6.02, 1.419], [-2.007, -6.02, 1.419], [-6.02, 0.0, 2.838], [-10.033, -8.027, 2.838], [-2.007, 0.0, 2.838], [-6.02, -8.027, 2.838], [-6.02, -4.013, 2.838], [-2.007, -4.013, 2.838], [-4.013, -4.013, 4.257], [-8.027, -12.04, 4.257], [-8.027, -4.013, 4.257], [-4.013, -12.04, 4.257], [-4.013, -8.027, 4.257], [-8.027, -8.027, 4.257], [-3.997, -2.003, 5.703], [-8.001, -10.017, 5.731], [-8.061, -2.009, 5.709], [-4.046, -10.019, 5.757], [-3.977, -6.028, 5.624], [-8.052, -6.03, 5.628], [-6.01, -6.178, 6.94], [-2.001, -5.979, 7.049], [-6.023, -2.009, 7.103], [-2.021, -2.003, 7.192], [-10.028, -9.92, 7.169], [-6.025, -10.01, 7.285], [-6.057, -4.282, 8.381], [-2.097, -4.06, 8.565], [-9.923, -7.84, 8.62], [-9.916, -11.942, 8.587], [-1.85, -0.045, 8.708], [-5.842, -7.85, 8.729], [-7.884, -9.613, 9.63], [-8.115, -4.386, 9.964], [-6.008, -2.265, 10.025], [-4.052, -4.459, 10.08], [-7.889, -6.984, 10.125], [-3.806, -7.242, 10.11], [-3.882, -0.229, 10.17], [-11.847, -11.941, 10.195], [-3.99, -5.863, 12.043], [-8.038, -8.398, 12.055], [-6.572, -10.528, 12.12], [-7.916, -3.634, 12.15], [-4.086, -1.45, 12.124], [-4.029, -10.631, 12.111], [-10.512, -8.629, 12.151], [-2.452, -3.53, 12.272], [-6.608, -5.895, 12.332], [-6.686, -1.402, 12.39], [-9.282, -11.045, 12.46], [-1.371, -1.025, 12.429], [-5.205, -8.24, 12.5], [-9.354, -6.047, 12.594], [-5.181, -3.666, 12.783], [-3.274, 0.04, 14.069], [-3.261, -7.21, 14.125], [-7.31, 0.018, 14.175], [-3.243, -4.821, 14.242], [-7.302, -9.573, 14.2], [-7.29, -7.21, 14.237], [-3.246, -2.359, 14.268], [-3.274, -9.627, 14.229], [-5.275, -10.79, 14.227], [-9.276, -8.398, 14.261], [-5.232, -6.011, 14.306], [-7.28, -4.792, 14.346], [-1.227, -3.612, 14.324], [-5.248, -1.189, 14.325], [-7.294, -2.442, 14.37], [-5.28, -3.591, 15.785], [-1.267, -1.164, 15.609], [-9.299, -10.806, 15.595], [-5.289, -8.416, 15.627], [-9.287, -6.011, 15.681], [-10.666, -8.389, 16.227], [-6.63, -6.035, 16.285], [-2.627, -3.598, 16.265], [-6.651, -1.148, 16.268], [-6.65, -10.806, 16.194], [-3.964, -6.025, 16.766], [-8.009, -3.583, 16.808], [-3.96, -1.147, 16.745], [-3.976, -10.807, 16.729], [-7.989, -8.42, 16.766], [-10.005, -7.203, 18.258], [-5.991, -4.799, 18.262], [-1.982, -2.378, 18.255], [-5.993, 0.034, 18.243], [-5.99, -9.612, 18.245], [-10.001, -9.603, 18.229], [-5.99, -7.209, 18.293], [-1.982, -4.798, 18.275], [-5.993, -2.372, 18.257], [-1.979, 0.03, 18.212], [-3.986, -8.41, 18.255], [-7.998, -6.003, 18.288], [-3.985, -3.585, 18.262], [-8.003, -1.168, 18.26], [-7.997, -10.806, 18.209], [-4.011, -6.012, 19.742], [-8.007, -3.594, 19.739], [-4.003, -1.164, 19.726], [-3.985, -10.807, 19.717], [-7.996, -8.402, 19.744], [-9.324, -10.808, 20.22], [-5.328, -8.422, 20.297], [-9.373, -6.004, 20.291], [-5.348, -3.586, 20.247], [-1.347, -1.143, 20.242], [-10.711, -8.41, 20.852], [-6.715, -6.004, 20.918], [-2.692, -3.589, 20.815], [-6.713, -1.16, 20.867], [-6.664, -10.803, 20.862]]}, "structure_relaxed_in_r2scan": {"lattice_angstrom": [[-8.027, 0.0, 0.0], [-4.013, -12.04, 0.0], [-1.758, 2.44, 36.762]], "species": ["Ni", "Ni", "Ni", "Ni", "Ni", "Ni", "Ni", "Ni", "Ni", "Ni", "Ni", "Ni", "Ni", "Ni", "Ni", "Sc", "Sc", "Sc", "Sc", "Sc", "Ge", "Ge", "Ge", "Ge", "Ge", "Ni", "Ni", "Ni", "Ni", "Ni", "Ge", "Ge", "Ge", "Ge", "Ge", "Ge", "Sc", "Sc", "Ge", "Ge", "Ge", "Ge", "Ge", "Ge", "Ge", "Ge", "Ge", "Ge", "Ge", "Ge", "Ge", "Ge", "Ge", "Ge", "Ge", "Ge", "Ge", "Ge", "Ge", "Ge", "Ge", "Ge", "Ge", "Ge", "Ge", "Ge", "Ge", "Ge", "Ge", "Ge", "Ge", "Ge", "Ge", "Ge", "Ge", "Ge", "Ge", "Ge", "Ge", "Ge", "Ge", "Ge", "Ge", "Ge", "Ge", "Ge", "Ge", "Ge", "Ge", "Ge", "Ge", "Ge", "Ge", "Ge", "Ge", "Ge", "Ge", "Ge", "Ge", "Ge", "Ge", "Ge", "Ge", "Ge", "Ge", "Ge", "Ge", "Ge", "Ge", "Ge", "Ge", "Ge", "Ge", "Ge", "Ge", "Ge", "Ge", "Sc", "Ge", "Sc", "Ge", "Ge", "Ge", "Ge", "Ge", "Ni", "Ni", "Ge", "Ni", "Ni", "Ni", "Ge", "Ge", "Ge", "Ge", "Sc", "Sc", "Sc", "Sc", "Sc", "Ni", "Ni", "Ni", "Ni", "Ni", "Ni", "Ni", "Ni", "Ni", "Ni", "Ni", "Ni", "Ni", "Ni", "Ni", "Sc", "Sc", "Sc", "Sc", "Sc", "Ni", "Ni", "Ni", "Ni", "Ni", "Sc", "Sc", "Sc", "Sc", "Sc", "Ni", "Ni", "Ni", "Ni", "Ni", "Ni", "Ni", "Ni", "Ni", "Ni", "Ni", "Ni", "Ni", "Ni", "Ni", "Sc", "Sc", "Sc", "Sc", "Sc", "Ni", "Ni", "Ni", "Ni", "Ni", "Sc", "Sc", "Sc", "Sc", "Sc"], "cartesian_positions_angstrom": [[-4.999, -6.011, -14.571], [-4.949, -1.201, -14.568], [-6.959, -4.847, -14.545], [-2.89, 0.025, -14.555], [-2.94, -7.254, -14.567], [-9.003, -3.596, -14.515], [-2.91, -2.443, -14.521], [-8.995, -8.436, -14.532], [-6.988, -7.189, -14.468], [-4.953, -10.83, -14.486], [-6.913, -2.377, -14.498], [-6.975, -9.647, -14.438], [-10.955, -9.602, -14.483], [-2.976, -4.801, -14.564], [-6.899, 0.01, -14.424], [-9.327, -5.718, -12.889], [-8.816, -10.764, -12.82], [-0.69, -1.128, -12.84], [-4.713, -3.746, -12.748], [-5.344, -8.716, -12.658], [-3.518, -1.22, -12.653], [-7.526, -3.634, -12.614], [-3.932, -6.5, -12.549], [-11.576, -10.734, -12.453], [-7.94, -8.05, -12.423], [-6.46, -5.94, -12.3], [-6.195, -11.118, -12.321], [-5.978, -1.346, -12.291], [-10.359, -8.454, -12.249], [-2.001, -3.118, -12.011], [-3.107, -4.772, -10.593], [-9.731, -6.915, -10.495], [-6.74, -9.979, -10.315], [-6.696, -1.864, -10.125], [-9.476, -10.07, -10.151], [-5.52, -5.882, -10.152], [-4.082, -0.502, -10.17], [-8.168, -4.64, -10.149], [-1.334, -1.911, -9.994], [-5.97, -8.017, -8.798], [-5.994, -3.858, -8.6], [-5.967, -11.855, -8.579], [-10.123, -11.984, -8.482], [-9.936, -8.256, -8.504], [-2.076, -3.758, -8.421], [-4.028, -8.09, -7.224], [-7.901, -8.018, -7.164], [-4.003, -0.044, -7.101], [-8.011, -4.063, -7.086], [-4.052, -11.975, -7.035], [-4.074, -3.95, -7.04], [-8.014, -6.062, -5.673], [-8.032, -2.017, -5.699], [-4.016, -6.066, -5.739], [-4.024, -1.983, -5.624], [-8.005, -10.023, -5.718], [-4.019, -9.972, -5.649], [-6.02, -10.033, -4.257], [-6.02, -6.02, -4.257], [-10.033, -10.033, -4.257], [-2.007, -6.02, -4.257], [-2.007, -2.007, -4.257], [-6.02, -2.007, -4.257], [-6.02, -8.027, -2.838], [-6.02, -4.013, -2.838], [-10.033, -8.027, -2.838], [-2.007, -4.013, -2.838], [-2.007, 0.0, -2.838], [-6.02, 0.0, -2.838], [-4.013, -12.04, -1.419], [-4.013, -8.027, -1.419], [-8.027, -12.04, -1.419], [-8.027, -8.027, -1.419], [-8.027, -4.013, -1.419], [-4.013, -4.013, -1.419], [-4.013, -10.033, 0.0], [-4.013, -6.02, 0.0], [-8.027, -10.033, 0.0], [-8.027, -6.02, 0.0], [-8.027, -2.007, 0.0], [-4.013, -2.007, 0.0], [-6.02, -2.007, 1.419], [-10.033, -10.033, 1.419], [-2.007, -2.007, 1.419], [-6.02, -10.033, 1.419], [-6.02, -6.02, 1.419], [-2.007, -6.02, 1.419], [-6.02, 0.0, 2.838], [-10.033, -8.027, 2.838], [-2.007, 0.0, 2.838], [-6.02, -8.027, 2.838], [-6.02, -4.013, 2.838], [-2.007, -4.013, 2.838], [-4.013, -4.013, 4.257], [-8.027, -12.04, 4.257], [-8.027, -4.013, 4.257], [-4.013, -12.04, 4.257], [-4.013, -8.027, 4.257], [-8.027, -8.027, 4.257], [-3.999, -2.002, 5.702], [-7.997, -10.012, 5.712], [-8.075, -2.012, 5.696], [-4.038, -10.018, 5.743], [-3.97, -6.025, 5.618], [-8.069, -6.026, 5.617], [-6.015, -6.142, 6.908], [-2.007, -5.971, 7.062], [-6.041, -2.005, 7.07], [-2.025, -2.006, 7.192], [-10.013, -9.931, 7.162], [-6.025, -10.013, 7.269], [-6.046, -4.236, 8.336], [-2.093, -4.054, 8.596], [-9.964, -7.838, 8.624], [-9.942, -11.974, 8.57], [-1.859, -0.048, 8.709], [-5.892, -7.82, 8.67], [-7.886, -9.661, 9.642], [-8.077, -4.43, 9.965], [-6.026, -2.277, 10.051], [-4.081, -4.475, 10.066], [-7.93, -7.01, 10.088], [-3.877, -7.218, 10.069], [-3.911, -0.255, 10.153], [-11.856, -11.939, 10.192], [-4.037, -5.907, 12.012], [-8.038, -8.437, 12.018], [-6.556, -10.509, 12.19], [-7.881, -3.653, 12.142], [-4.083, -1.473, 12.112], [-4.033, -10.594, 12.095], [-10.481, -8.659, 12.19], [-2.396, -3.506, 12.311], [-6.625, -5.895, 12.374], [-6.673, -1.442, 12.432], [-9.255, -11.092, 12.48], [-1.343, -0.989, 12.433], [-5.184, -8.221, 12.57], [-9.362, -6.059, 12.63], [-5.14, -3.688, 12.771], [-3.273, 0.037, 14.08], [-3.248, -7.207, 14.132], [-7.306, 0.019, 14.168], [-3.23, -4.829, 14.239], [-7.293, -9.559, 14.236], [-7.289, -7.221, 14.243], [-3.232, -2.357, 14.276], [-3.266, -9.638, 14.249], [-5.26, -10.782, 14.241], [-9.261, -8.399, 14.28], [-5.212, -6.014, 14.322], [-7.268, -4.793, 14.362], [-1.204, -3.619, 14.346], [-5.229, -1.204, 14.336], [-7.28, -2.459, 14.395], [-5.266, -3.592, 15.779], [-1.261, -1.168, 15.599], [-9.289, -10.811, 15.596], [-5.288, -8.426, 15.657], [-9.275, -6.002, 15.692], [-10.653, -8.394, 16.221], [-6.622, -6.042, 16.273], [-2.616, -3.595, 16.256], [-6.635, -1.152, 16.267], [-6.635, -10.82, 16.195], [-3.951, -6.032, 16.775], [-7.994, -3.578, 16.826], [-3.941, -1.154, 16.756], [-3.958, -10.819, 16.747], [-7.989, -8.424, 16.793], [-10.004, -7.207, 18.273], [-5.988, -4.804, 18.257], [-1.979, -2.386, 18.268], [-5.987, 0.03, 18.254], [-5.988, -9.622, 18.255], [-9.998, -9.608, 18.238], [-5.987, -7.218, 18.286], [-1.975, -4.805, 18.269], [-5.989, -2.376, 18.261], [-1.976, 0.02, 18.232], [-3.984, -8.414, 18.255], [-7.989, -6.011, 18.285], [-3.979, -3.593, 18.265], [-8.0, -1.174, 18.268], [-7.997, -10.811, 18.22], [-4.008, -6.009, 19.728], [-8.001, -3.597, 19.746], [-4.003, -1.174, 19.719], [-3.987, -10.805, 19.706], [-8.011, -8.393, 19.754], [-9.331, -10.806, 20.246], [-5.343, -8.416, 20.306], [-9.354, -5.993, 20.299], [-5.36, -3.603, 20.247], [-1.344, -1.157, 20.272], [-10.728, -8.414, 20.858], [-6.712, -6.0, 20.928], [-2.673, -3.6, 20.829], [-6.719, -1.153, 20.859], [-6.672, -10.801, 20.834]]}}, {"contact_face": "(110)", "contact_strains_percent": [1.5, -4.3], "area_angstrom2": 96.6, "formula": "Ge95Ni64Sc37", "electron_barrier_eV": 0.31, "hole_barrier_eV": 0.34, "interface_energy_J_per_m2": 0.07, "rough_electron_barriers_at_the_semiconductors_upper_and_lower_faces_from_the_field_in_its_middle_eV": [0.38, 0.24], "depth_of_the_deepest_atom_whose_bonding_differs_from_the_bulks_angstrom": 4.2, "k_mesh": [4, 2, 1], "largest_force_eV_per_angstrom": 0.061, "relaxation_settled": true, "thickest_mixed_layer_angstrom": 2.2, "contact_atoms": 101, "contact_atoms_over_3.6_angstrom_from_the_semiconductors": 53, "structure_from_the_learned_potential": {"lattice_angstrom": [[8.027, 0.0, 0.0], [0.0, 12.04, 0.0], [-1.836, -3.727, 35.986]], "species": ["Sc", "Sc", "Sc", "Sc", "Ni", "Sc", "Ni", "Ni", "Ni", "Ni", "Ni", "Sc", "Ni", "Ni", "Ni", "Ni", "Ni", "Ni", "Ge", "Sc", "Sc", "Ni", "Sc", "Ge", "Sc", "Ni", "Ni", "Ni", "Sc", "Ge", "Ge", "Ge", "Ge", "Sc", "Sc", "Ge", "Ge", "Ge", "Ge", "Ge", "Ge", "Ge", "Ge", "Ge", "Ge", "Ge", "Ge", "Ge", "Ge", "Ge", "Ge", "Ge", "Ge", "Ge", "Ge", "Ge", "Ge", "Ge", "Ge", "Ge", "Ge", "Ge", "Ge", "Ge", "Ge", "Ge", "Ge", "Ge", "Ge", "Ge", "Ge", "Ge", "Ge", "Ge", "Ge", "Ge", "Ge", "Ge", "Ge", "Ge", "Ge", "Ge", "Ge", "Ge", "Ge", "Ge", "Ge", "Ge", "Ge", "Ge", "Ge", "Ge", "Ge", "Ge", "Ge", "Ge", "Ge", "Ge", "Ge", "Ge", "Ge", "Ge", "Ge", "Ge", "Ge", "Ge", "Ge", "Ge", "Ge", "Ge", "Ge", "Ge", "Ge", "Ge", "Ge", "Ge", "Ge", "Ge", "Ge", "Sc", "Sc", "Ge", "Ge", "Ni", "Sc", "Ni", "Ni", "Ni", "Ni", "Ge", "Sc", "Ni", "Sc", "Ge", "Sc", "Ge", "Ni", "Ni", "Ni", "Ni", "Ni", "Ni", "Sc", "Sc", "Sc", "Sc", "Ni", "Ni", "Ni", "Ni", "Ni", "Sc", "Ni", "Sc", "Ni", "Ni", "Ni", "Ni", "Ni", "Ni", "Sc", "Sc", "Sc", "Sc", "Sc", "Sc", "Ni", "Ni", "Ni", "Ni", "Ni", "Ni", "Ni", "Ni", "Ni", "Ni", "Ni", "Ni", "Sc", "Sc", "Sc", "Sc", "Sc", "Sc", "Ni", "Ni", "Ni", "Ni", "Ni", "Ni", "Ni", "Ni", "Ni", "Ni", "Ni", "Ni"], "cartesian_positions_angstrom": [[5.812, 0.332, -13.812], [0.461, 11.325, -13.753], [3.305, 7.375, -13.865], [0.524, 8.353, -13.726], [5.869, 7.875, -13.752], [5.938, 3.381, -13.762], [4.494, 9.851, -13.771], [1.868, 1.823, -13.739], [3.139, 11.832, -13.723], [0.572, 3.895, -13.669], [7.247, 5.909, -13.56], [3.175, 4.366, -13.526], [6.449, 9.848, -12.51], [1.376, 6.149, -12.431], [2.48, 9.793, -12.479], [5.121, 5.919, -12.376], [7.923, 1.888, -12.414], [3.831, 1.676, -12.333], [1.9, 3.017, -11.487], [1.736, 0.294, -11.338], [4.464, 11.114, -11.402], [0.452, 9.79, -11.305], [6.983, 7.51, -11.305], [5.92, 1.704, -11.361], [7.485, 4.492, -11.294], [4.892, 3.716, -11.323], [7.184, 11.851, -11.205], [3.039, 5.096, -10.836], [3.543, 7.822, -10.9], [1.226, 6.322, -10.037], [6.481, 9.881, -10.014], [5.188, 5.762, -9.992], [2.3, 10.05, -9.925], [3.79, 2.179, -9.454], [0.028, 1.978, -9.305], [1.932, 4.147, -8.777], [6.061, 0.047, -8.782], [5.988, 3.839, -8.632], [5.995, 7.879, -8.577], [2.066, 0.096, -8.564], [1.927, 8.105, -8.472], [-0.013, 4.062, -7.135], [3.949, 3.998, -7.142], [4.089, 12.043, -7.146], [0.007, 12.036, -7.136], [3.998, 8.014, -7.132], [7.949, 8.048, -7.071], [4.016, 2.001, -5.683], [4.019, 6.008, -5.702], [4.023, 10.03, -5.706], [0.001, 2.028, -5.698], [0.001, 6.036, -5.672], [-0.015, 10.054, -5.673], [6.02, 10.033, -4.257], [6.02, 2.007, -4.257], [6.02, 6.02, -4.257], [2.007, 10.033, -4.257], [2.007, 2.007, -4.257], [2.007, 6.02, -4.257], [6.02, 12.04, -2.838], [6.02, 4.013, -2.838], [6.02, 8.027, -2.838], [2.007, 12.04, -2.838], [2.007, 4.013, -2.838], [2.007, 8.027, -2.838], [0.0, 8.027, -1.419], [0.0, 0.0, -1.419], [0.0, 4.013, -1.419], [4.013, 8.027, -1.419], [4.013, 0.0, -1.419], [4.013, 4.013, -1.419], [0.0, 10.033, 0.0], [0.0, 2.007, 0.0], [0.0, 6.02, 0.0], [4.013, 10.033, 0.0], [4.013, 2.007, 0.0], [4.013, 6.02, 0.0], [2.007, 6.02, 1.419], [2.007, 10.033, 1.419], [2.007, 2.007, 1.419], [6.02, 6.02, 1.419], [6.02, 10.033, 1.419], [6.02, 2.007, 1.419], [2.007, 8.027, 2.838], [2.007, 12.04, 2.838], [2.007, 4.013, 2.838], [6.02, 8.027, 2.838], [6.02, 12.04, 2.838], [6.02, 4.013, 2.838], [4.013, 4.013, 4.257], [4.013, 8.027, 4.257], [4.013, 0.0, 4.257], [8.027, 4.013, 4.257], [8.027, 8.027, 4.257], [8.027, 0.0, 4.257], [4.0, 6.028, 5.722], [4.021, 10.037, 5.673], [3.995, 1.997, 5.68], [8.02, 6.007, 5.726], [8.043, 10.039, 5.685], [8.017, 2.01, 5.632], [6.041, 2.049, 7.042], [1.952, 2.019, 7.068], [6.026, 10.06, 7.093], [2.031, 10.062, 7.116], [6.006, 6.007, 7.177], [2.0, 5.958, 7.192], [6.008, 0.075, 8.478], [2.028, 8.037, 8.534], [1.912, 0.064, 8.538], [6.123, 8.072, 8.553], [5.938, 3.955, 8.585], [2.054, 3.91, 8.626], [7.974, 3.777, 9.918], [3.971, 0.474, 9.912], [4.057, 7.975, 10.006], [4.058, 3.163, 10.061], [0.11, 8.334, 10.149], [7.916, 0.038, 10.19], [5.732, 10.233, 10.585], [2.21, 10.211, 10.638], [4.767, 5.947, 11.245], [0.679, 6.114, 11.259], [7.78, 2.028, 11.418], [1.844, 3.416, 11.915], [7.965, 10.021, 11.896], [4.232, 3.997, 12.302], [2.709, 5.979, 12.382], [6.792, 0.061, 12.443], [5.539, 2.077, 12.519], [6.886, 4.519, 12.512], [1.53, 8.184, 12.47], [6.61, 7.668, 12.484], [3.932, 9.015, 12.629], [4.022, 11.806, 12.644], [1.422, 0.759, 12.782], [1.943, 10.374, 13.481], [6.029, 10.093, 13.546], [0.655, 6.159, 13.656], [4.731, 6.05, 13.669], [3.466, 2.104, 13.748], [7.48, 2.11, 13.815], [2.621, 4.629, 14.733], [2.776, 7.647, 14.743], [0.038, 11.586, 14.808], [0.05, 8.661, 14.804], [5.357, 8.152, 14.867], [4.02, 10.196, 14.885], [6.714, 6.165, 14.902], [1.438, 2.193, 14.971], [8.047, 4.148, 14.959], [5.39, 3.666, 14.97], [2.713, 0.156, 14.994], [5.446, 0.651, 15.053], [3.421, 2.13, 16.203], [6.039, 10.16, 16.092], [0.716, 6.174, 16.101], [7.437, 2.143, 16.216], [2.003, 10.144, 16.082], [4.687, 6.139, 16.117], [6.723, 4.68, 17.38], [1.328, 0.632, 17.351], [3.994, 8.652, 17.303], [1.42, 3.625, 17.318], [4.034, 11.63, 17.386], [6.728, 7.661, 17.284], [4.061, 4.148, 17.378], [6.721, 0.111, 17.391], [1.362, 8.155, 17.329], [5.415, 2.147, 17.427], [0.016, 10.15, 17.337], [2.694, 6.14, 17.338], [7.418, 2.103, 18.647], [2.022, 10.16, 18.58], [4.703, 6.175, 18.566], [3.399, 2.138, 18.645], [6.04, 10.155, 18.578], [0.683, 6.159, 18.571], [2.698, 4.679, 19.729], [5.406, 0.649, 19.822], [8.008, 8.678, 19.795], [5.393, 3.624, 19.834], [0.095, 11.671, 19.874], [2.689, 7.63, 19.761], [0.032, 4.139, 19.787], [2.711, 0.12, 19.841], [5.371, 8.159, 19.796], [1.398, 2.141, 19.857], [4.037, 10.154, 19.808], [6.697, 6.141, 19.789], [3.416, 2.079, 21.114], [6.051, 10.176, 21.052], [0.651, 6.132, 21.034], [7.395, 2.17, 21.103], [2.046, 10.139, 21.074], [4.686, 6.15, 21.026]]}, "structure_relaxed_in_r2scan": {"lattice_angstrom": [[8.027, 0.0, 0.0], [0.0, 12.04, 0.0], [-1.837, -3.716, 35.991]], "species": ["Sc", "Sc", "Sc", "Sc", "Ni", "Sc", "Ni", "Ni", "Ni", "Ni", "Ni", "Sc", "Ni", "Ni", "Ni", "Ni", "Ni", "Ni", "Ge", "Sc", "Sc", "Ni", "Sc", "Ge", "Sc", "Ni", "Ni", "Ni", "Sc", "Ge", "Ge", "Ge", "Ge", "Sc", "Sc", "Ge", "Ge", "Ge", "Ge", "Ge", "Ge", "Ge", "Ge", "Ge", "Ge", "Ge", "Ge", "Ge", "Ge", "Ge", "Ge", "Ge", "Ge", "Ge", "Ge", "Ge", "Ge", "Ge", "Ge", "Ge", "Ge", "Ge", "Ge", "Ge", "Ge", "Ge", "Ge", "Ge", "Ge", "Ge", "Ge", "Ge", "Ge", "Ge", "Ge", "Ge", "Ge", "Ge", "Ge", "Ge", "Ge", "Ge", "Ge", "Ge", "Ge", "Ge", "Ge", "Ge", "Ge", "Ge", "Ge", "Ge", "Ge", "Ge", "Ge", "Ge", "Ge", "Ge", "Ge", "Ge", "Ge", "Ge", "Ge", "Ge", "Ge", "Ge", "Ge", "Ge", "Ge", "Ge", "Ge", "Ge", "Ge", "Ge", "Ge", "Ge", "Ge", "Ge", "Ge", "Sc", "Sc", "Ge", "Ge", "Ni", "Sc", "Ni", "Ni", "Ni", "Ni", "Ge", "Sc", "Ni", "Sc", "Ge", "Sc", "Ge", "Ni", "Ni", "Ni", "Ni", "Ni", "Ni", "Sc", "Sc", "Sc", "Sc", "Ni", "Ni", "Ni", "Ni", "Ni", "Sc", "Ni", "Sc", "Ni", "Ni", "Ni", "Ni", "Ni", "Ni", "Sc", "Sc", "Sc", "Sc", "Sc", "Sc", "Ni", "Ni", "Ni", "Ni", "Ni", "Ni", "Ni", "Ni", "Ni", "Ni", "Ni", "Ni", "Sc", "Sc", "Sc", "Sc", "Sc", "Sc", "Ni", "Ni", "Ni", "Ni", "Ni", "Ni", "Ni", "Ni", "Ni", "Ni", "Ni", "Ni"], "cartesian_positions_angstrom": [[5.834, 0.35, -13.806], [0.468, 11.305, -13.768], [3.319, 7.364, -13.879], [0.537, 8.333, -13.73], [5.879, 7.862, -13.747], [5.915, 3.367, -13.778], [4.5, 9.831, -13.766], [1.872, 1.817, -13.738], [3.148, 11.823, -13.752], [0.549, 3.878, -13.688], [7.254, 5.898, -13.584], [3.158, 4.362, -13.526], [6.478, 9.841, -12.54], [1.393, 6.15, -12.426], [2.463, 9.775, -12.49], [5.132, 5.895, -12.406], [7.896, 1.896, -12.437], [3.85, 1.659, -12.378], [1.887, 2.99, -11.492], [1.757, 0.291, -11.374], [4.477, 11.092, -11.457], [0.472, 9.812, -11.316], [6.989, 7.509, -11.297], [5.911, 1.698, -11.31], [7.428, 4.467, -11.32], [4.831, 3.69, -11.395], [7.223, 11.852, -11.288], [3.022, 5.055, -10.821], [3.511, 7.784, -10.92], [1.198, 6.268, -10.011], [6.51, 9.896, -10.027], [5.191, 5.728, -10.033], [2.312, 10.055, -9.926], [3.787, 2.178, -9.463], [0.056, 1.961, -9.33], [1.938, 4.136, -8.712], [6.027, 0.016, -8.774], [6.039, 3.877, -8.577], [5.98, 7.884, -8.602], [2.058, 0.074, -8.563], [1.902, 8.097, -8.488], [0.013, 4.098, -7.075], [3.973, 4.017, -7.114], [4.063, 12.024, -7.12], [-0.013, 12.041, -7.13], [3.981, 8.009, -7.144], [7.932, 8.058, -7.078], [4.017, 2.005, -5.682], [4.021, 6.023, -5.693], [4.016, 10.007, -5.695], [-0.004, 2.032, -5.69], [0.007, 6.077, -5.645], [-0.019, 10.051, -5.668], [6.02, 10.033, -4.257], [6.02, 2.007, -4.257], [6.02, 6.02, -4.257], [2.007, 10.033, -4.257], [2.007, 2.007, -4.257], [2.007, 6.02, -4.257], [6.02, 12.04, -2.838], [6.02, 4.013, -2.838], [6.02, 8.027, -2.838], [2.007, 12.04, -2.838], [2.007, 4.013, -2.838], [2.007, 8.027, -2.838], [0.0, 8.027, -1.419], [0.0, 0.0, -1.419], [0.0, 4.013, -1.419], [4.013, 8.027, -1.419], [4.013, 0.0, -1.419], [4.013, 4.013, -1.419], [0.0, 10.033, 0.0], [0.0, 2.007, 0.0], [0.0, 6.02, 0.0], [4.013, 10.033, 0.0], [4.013, 2.007, 0.0], [4.013, 6.02, 0.0], [2.007, 6.02, 1.419], [2.007, 10.033, 1.419], [2.007, 2.007, 1.419], [6.02, 6.02, 1.419], [6.02, 10.033, 1.419], [6.02, 2.007, 1.419], [2.007, 8.027, 2.838], [2.007, 12.04, 2.838], [2.007, 4.013, 2.838], [6.02, 8.027, 2.838], [6.02, 12.04, 2.838], [6.02, 4.013, 2.838], [4.013, 4.013, 4.257], [4.013, 8.027, 4.257], [4.013, 0.0, 4.257], [8.027, 4.013, 4.257], [8.027, 8.027, 4.257], [8.027, 0.0, 4.257], [3.996, 6.032, 5.716], [4.017, 10.033, 5.663], [3.996, 1.993, 5.679], [8.021, 6.003, 5.719], [8.041, 10.036, 5.681], [8.027, 2.007, 5.63], [6.048, 2.038, 7.037], [1.958, 2.024, 7.076], [6.02, 10.049, 7.077], [2.031, 10.058, 7.1], [6.003, 5.996, 7.163], [1.996, 5.959, 7.18], [6.036, 0.056, 8.46], [2.001, 8.04, 8.524], [1.922, 0.053, 8.523], [6.114, 8.056, 8.546], [5.928, 3.95, 8.576], [2.048, 3.924, 8.624], [7.974, 3.749, 9.905], [3.997, 0.496, 9.902], [4.044, 8.0, 9.989], [4.045, 3.163, 10.053], [0.113, 8.32, 10.159], [7.928, 0.042, 10.198], [5.702, 10.262, 10.594], [2.225, 10.25, 10.681], [4.746, 6.019, 11.304], [0.678, 6.119, 11.284], [7.756, 2.021, 11.408], [1.819, 3.442, 11.947], [7.95, 10.071, 11.822], [4.223, 4.011, 12.288], [2.697, 5.978, 12.421], [6.785, 0.065, 12.451], [5.535, 2.073, 12.499], [6.875, 4.521, 12.513], [1.549, 8.209, 12.51], [6.649, 7.677, 12.517], [3.979, 9.014, 12.626], [4.013, 11.819, 12.684], [1.415, 0.767, 12.778], [1.949, 10.386, 13.491], [6.063, 10.105, 13.564], [0.649, 6.175, 13.687], [4.719, 6.015, 13.708], [3.485, 2.114, 13.758], [7.482, 2.12, 13.81], [2.614, 4.628, 14.739], [2.776, 7.634, 14.732], [0.044, 11.615, 14.809], [0.058, 8.676, 14.852], [5.362, 8.152, 14.864], [4.025, 10.19, 14.882], [6.713, 6.167, 14.922], [1.441, 2.199, 14.961], [8.028, 4.15, 14.961], [5.38, 3.664, 14.961], [2.733, 0.162, 15.014], [5.454, 0.66, 15.065], [3.416, 2.14, 16.21], [6.034, 10.159, 16.089], [0.712, 6.169, 16.115], [7.44, 2.142, 16.216], [2.012, 10.152, 16.084], [4.695, 6.139, 16.13], [6.739, 4.667, 17.385], [1.332, 0.641, 17.347], [3.993, 8.648, 17.305], [1.428, 3.624, 17.319], [4.034, 11.637, 17.398], [6.718, 7.663, 17.294], [4.067, 4.154, 17.372], [6.722, 0.113, 17.396], [1.362, 8.156, 17.323], [5.42, 2.154, 17.425], [0.019, 10.163, 17.34], [2.697, 6.145, 17.334], [7.418, 2.111, 18.644], [2.025, 10.153, 18.577], [4.703, 6.174, 18.572], [3.404, 2.14, 18.641], [6.041, 10.154, 18.573], [0.686, 6.162, 18.572], [2.708, 4.679, 19.72], [5.418, 0.65, 19.822], [8.009, 8.674, 19.794], [5.388, 3.631, 19.832], [0.101, 11.672, 19.872], [2.689, 7.631, 19.774], [0.034, 4.141, 19.79], [2.712, 0.124, 19.828], [5.368, 8.16, 19.792], [1.399, 2.135, 19.856], [4.039, 10.154, 19.809], [6.701, 6.144, 19.793], [3.42, 2.076, 21.099], [6.066, 10.173, 21.05], [0.665, 6.132, 21.025], [7.411, 2.17, 21.109], [2.034, 10.146, 21.057], [4.684, 6.147, 21.02]]}}], "notes_on_the_results": {"notes": ["at electron barriers under 0.28 eV the Fermi level is inside r²SCAN's own conduction band, whose electrons may hold the barrier up", "in all of its cells the two crystals have mixed, so the interface isn't abrupt: the barrier there is that of the mixed layer found, and not of the contact's own crystal and face, and the interface energy includes the heat of that reaction, as far as this thin cell and short search let it go", "the search could add or remove atoms at the chemical potentials given, as if from a reservoir, and the interface energy includes what that gained; had the two crystals been their only source, with pure elements left over, the same cells would give 0.27 J/m², or less if those elements reacted in turn"]}, "run_times": ["structure search with the learned potential PET-MAD, 2 runs (196 to 200 atoms): 986 to 1,476 s each on 16 vCPUs (AMD EPYC).", "r²SCAN relaxation in our DFT code, 2 runs (196 to 200 atoms): 208 to 467 s each on 60 vCPUs (AMD EPYC, Intel Xeon).", "r²SCAN single point in our DFT code (200 atoms): 426 s on 60 vCPUs (AMD EPYC).", "r²SCAN single point in our DFT code (196 atoms): 312 s on 60 vCPUs (AMD EPYC)."]}